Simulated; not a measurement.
{"formula": "Y3RuN", "space_group": "Cmcm", "property": "relaxed structure and formation energy", "method": {"name": "r²SCAN", "program": "dft", "known_error": "On compounds other than oxides and halides in our tests, it missed measured formation enthalpies by 0.06 eV per atom and volumes by 1.6% on average. Its competing phases and elements may have used any of our builds. Put on one zero, their energies agreed within 0.13 meV per atom in nine of ten, but about one magnetic run in fifty ended in another state."}, "notes": ["A learned potential took the relaxation's first steps, and DFT finished it. No distortion of lower symmetry was looked for, except any that an order of spins or orbitals brings, so the crystal may be unstable against one.", "The hull is built from a list of measured and predicted phases of these elements, in the same method. Most of those were relaxed by a learned potential and then loosely by DFT, which in a few left the potential's cell as it was.", "In our tests the cohesive energies of 22 transition metals missed by 0.4 eV per atom on average, and a compound carries its elements' errors in proportion.", "The states at the Fermi level are averaged over about 0.1 eV.", "A label such as Y1 counts that element's sites, in the structure's order.", "The formation energy is relative to hcp Y (ferromagnetic in r²SCAN, unlike the real metal; the moments lower that metal by about 40 meV per Y atom), hcp Ru and N₂ molecules.", "Our list of phases has no other structure of this formula, so none was compared."], "caution": "Some of these results are doubtful; see the notes after them.", "structure": {"cell": {"a": 3.548, "b": 12.484, "c": 9.083}, "sites": [["Y", "4c", 0, 0.0612, 0.25], ["Y", "8f", 0, 0.3683, 0.0545], ["Ru", "4c", 0, 0.7361, 0.25], ["N", "4a", 0, 0, 0]], "relaxed_in": "r²SCAN", "before_relaxation": {"source": "a calculated one from the Alexandria database", "space_group": "Cmcm", "cell": {"a": 3.575, "b": 12.473, "c": 9.125}, "sites": [["Y", "4c", 0, 0.0607, 0.25], ["Y", "8f", 0, 0.3679, 0.0547], ["Ru", "4c", 0, 0.7365, 0.25], ["N", "4a", 0, 0, 0]]}}, "values": {"formation_energy_eV_per_atom": -0.869, "energy_above_hull_meV_per_atom": 112, "cohesive_energy_eV_per_atom": 5.56, "band_gap_eV": 0.0, "states_at_fermi_level_per_eV_per_atom": 0.41, "unenhanced_sommerfeld_coefficient_mJ_per_K2_per_mol_of_atoms": 0.97, "density_g_per_cm3": 6.3, "volume_Å3_per_atom": 20.11, "magnetic_order": "ferromagnetic", "kind_of_order_is_decided_in_this_method": false, "net_moment_μB_per_formula_unit": 0.34, "dimensions_of_bonding": 3, "is_polar": false, "nearest_neighbours_Å": {"Y–N": 2.4, "Y–Ru": 2.81}, "neighbours": {"Y1": "2 N at 2.40 Å (143° apart), 2 Ru at 2.81 Å and 10 Y (4 at 3.40, 4 at 3.48 and 2 at 3.55 Å)", "Y2": "2 N at 2.47 Å (92° apart), 3 Ru (2 at 3.00 and 1 at 3.06 Å) and 10 Y at 3.40 to 3.58 Å", "Ru": "8 Y (2 at 2.81, 4 at 3.00 and 2 at 3.06 Å)", "N": "6 Y (2 at 2.40 and 4 at 2.47 Å) [NY₆ octahedron]"}, "shortest_distances_of_other_pairs_Å": {"Ru–Ru": 3.55}, "lowest_mixture_of_other_formulas": [{"formula": "YN", "space_group": "Fm-3m", "share_of_atoms": 0.4, "formation_energy_eV_per_atom": -1.959, "structure_is_from": "the Materials Project"}, {"formula": "Y7Ru3", "space_group": "Pnma", "share_of_atoms": 0.4, "formation_energy_eV_per_atom": -0.326, "structure_is_by_analogy": true}, {"formula": "Y3Ru2", "space_group": "I4/mmm", "share_of_atoms": 0.2, "formation_energy_eV_per_atom": -0.331, "structure_is_by_analogy": true}], "energy_above_that_mixture_meV_per_atom": 112}, "notes_on_the_results": {"notes": ["The magnetic order is undecided, since a rougher run with opposed spins, which are slight within the atomic spheres, ended near or below parallel spins and wasn't followed up. DFT often gives a metal weak moments that the real one lacks, so this one's may not be real."]}, "run_times": {"relaxation_and_ground_state": ["The learned potential PET-MAD, first guess at the structure, which DFT may not use (10 atoms): 15 s on 4 vCPUs (AMD EPYC).", "r²SCAN single point, 9 runs (10 atoms): from 12 s (160 k-points, light settings) to 53 s (81 k-points, spin-polarised) on 4 vCPUs (Intel Xeon), summing to 5.1 min.", "r²SCAN single point, 4 runs (spin-polarised): from 8 s (20 atoms, 80 k-points, light settings) to 30 s (20 atoms, 96 k-points, light settings) on 16 vCPUs, summing to 66 s.", "r²SCAN relaxation, 2 runs (10 atoms, 180 k-points): 8 s (5 steps) and 45 s (spin-polarised, 6 steps) on 16 vCPUs.", "r²SCAN single point with band energies (10 atoms, 432 k-points, bands at 209 k-points, spin-polarised): 17 s on 16 vCPUs (AMD EPYC).", "Together these used 58 vCPU-minutes."]}}